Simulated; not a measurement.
{"material": "amorphous SiO₂/largely crystalline HfO₂ with an oxide layer of Nb, at 10.9×10¹⁴ cations/cm²", "family": "thinner and thicker dipole layers between amorphous silica and largely crystalline hafnia", "design": {"dopant": "Nb", "codopant": null, "share": 50, "cations": 12}, "added_cations_1e14_per_cm2": {"Nb": 10.88}, "method": "Learned potentials made this structure. NEP89 quenched the two films, and PET-MAD relaxed them, and then, with every mass set to 25 u, melted the middle of the stack at 5000 K, held it at 3200 K for 4.5 ps, cooled it to 1400 K in 9 ps and then to 100 K, and relaxed it. r²SCAN at 500 eV (PAW, Γ point, dipole correction) then relaxed it for up to 12 steps, towards 0.12 eV/Å. Atoms tagged 0 stayed where the potentials put them, and those tagged 2 moved as one body. The undoped stacks' and crystalline oxides' values were calculated beforehand in the DFT code, with the same PAW files. A threshold shift is the vacuum step of a blank, which is the same stack with a layer of HfO₂, less this stack's. The blank's layer has as many cations as this one. What HSE06 adds to the blank is taken from a blank with eight. No cell was tested for whether bonds still join the silica to the hafnia.", "check_against_measurements": "At this dose the method failed its check. With La, Al and Y, mean shifts from the blank were 0.37 V off, where predicting no shift gives 0.29, though the three came out in the measured order. From the stack with no layer, which wasn't the check's zero, they were 0.20 V off. The measured values were interpolated or scaled from other doses, and the other elements and quantities are unchecked at this one. No measured shift was compared for Nb.", "limits": "There is no silicon channel, gate metal or fixed charge, and the layer was put at the interface by hand. The potentials have no explicit long-range electrostatics. PET-MAD's energies favour large dipoles more than r²SCAN's do, so it probably exaggerates differences between layers. The slab's free faces can set its gap. The melt's height is fixed by an assumed volume for each oxide, which the added thickness mostly repeats.", "note": "This is one small glass. Its step scatters from glass to glass by 0.6 to 1.2 V, depending on the layer, so only the mean of many is a prediction. A state's shares are as the DFT code divides it among the atoms, and another division would give other shares.", "zero_of_the_shifts": "The blank only adds HfO₂ to HfO₂, which should shift nothing, yet its vacuum step lies 0.41 ± 0.05 V from that of the stack with no layer, for an unknown cause. So the zero of these shifts is unsure by about that much, and those from the blank were mostly more negative than the measured ones.", "threshold_shift_of_all_cells_V": {"mean": -0.447, "standard_error": 0.063, "cells": 127, "mean_from_the_stack_with_no_layer": -0.03}, "r2SCAN": {"vacuum_step_hafnia_less_silica_eV": -1.361, "slab_gap_eV": 3.118, "highest_filled_state_shares": {"Si": 0.0, "O": 0.96, "Hf": 0.04, "Nb": 0.0}, "lowest_empty_state_shares": {"Si": 0.0, "O": 0.32, "Hf": 0.01, "Nb": 0.67}, "threshold_shift_V": 0.315, "largest_force_left_eV_per_angstrom": 1.336, "dopants": {"Nb": {"effective_coordination_number": 4.81, "oxygen_bond_angstrom": 1.923, "share_of_its_oxygens_on_Si": 0.27, "share_of_its_oxygens_on_Hf": 0.39}}, "Si_O_Si_bridges": 42, "oxygens_on_one_Si": 12, "O_O_bonds": 0}, "structure_from_the_learned_potentials": {"cell_angstrom": [10.5, 10.5, 31.0], "elements": "Si O O Si Si Si Si O O Si Si O Si O O O O O O Si O O Si O O O O Si O Si O Si O O O O O O Si O O O Si O Si O Si Si O Si O Si Si O O Si O O O O O O O Si O Si O O O O O O O O O Hf Hf Hf O O O Hf O Hf O Hf O Hf Hf Hf O O O Hf O O Hf Hf O O Hf Hf O O O Hf O O Hf O O Hf O O O O O Hf Hf O O Hf O O Hf O O Hf Hf O O O O O O O O O O O Hf O O O O O O Nb O O O Nb O O O O Nb O Nb Nb Nb O O O O O O O O Nb O O O Nb O Nb Nb O Nb O O Nb O O O O", "tags": "000110000011010101110110011001011111011101001111100011011110010010101010121212222212222122112112112121211122111211212122112212222111211211211122111111111111111111111111111111111111111111", "positions_angstrom": [[0.76, 0.581, 5.758], [4.452, 4.374, 7.924], [8.65, 3.185, 6.647], [3.65, 3.71, 12.016], [9.09, 4.199, 10.386], [4.683, 7.5, 6.457], [5.706, 1.906, 5.85], [0.191, 9.733, 6.464], [2.17, 0.05, 5.105], [8.631, 1.666, 6.058], [7.297, 6.497, 10.646], [5.95, 6.672, 11.569], [9.533, 9.768, 7.607], [6.933, 10.388, 20.467], [4.379, 6.017, 5.844], [3.0, 10.061, 13.854], [1.183, 1.844, 6.683], [0.447, 10.208, 16.267], [10.256, 4.883, 11.302], [7.935, 1.738, 11.889], [5.341, 3.475, 5.585], [5.364, 10.128, 9.442], [10.475, 4.994, 12.89], [3.704, 10.429, 7.36], [3.813, 7.754, 7.813], [5.117, 9.662, 12.149], [1.343, 7.464, 9.028], [9.352, 4.511, 7.25], [2.787, 3.875, 5.947], [1.257, 2.633, 13.774], [4.206, 8.718, 5.467], [5.765, 2.246, 13.735], [2.517, 9.35, 9.766], [9.324, 5.844, 13.632], [7.324, 2.411, 13.26], [6.594, 1.222, 11.114], [7.197, 1.58, 5.307], [4.187, 5.612, 15.303], [3.583, 3.388, 8.969], [7.65, 4.914, 10.612], [8.646, 0.603, 7.3], [3.64, 4.014, 10.443], [1.56, 3.396, 6.894], [2.054, 3.38, 8.439], [4.348, 6.66, 11.799], [1.834, 3.08, 15.221], [2.962, 7.845, 9.183], [4.61, 9.858, 13.736], [3.742, 7.548, 13.037], [7.62, 7.162, 7.606], [9.89, 1.242, 5.064], [4.726, 0.668, 8.39], [6.066, 10.198, 10.922], [2.298, 3.043, 12.588], [8.622, 8.436, 7.603], [0.914, 8.906, 9.758], [7.061, 6.925, 9.104], [3.964, 1.832, 9.235], [3.882, 5.245, 12.542], [9.582, 4.357, 8.846], [0.354, 4.46, 6.615], [0.21, 8.793, 11.194], [4.675, 0.869, 5.13], [4.265, 4.461, 6.299], [10.367, 9.87, 8.98], [3.661, 10.243, 5.735], [3.669, 6.99, 10.372], [8.454, 5.859, 7.021], [10.419, 3.504, 13.51], [5.608, 1.663, 7.467], [8.823, 2.694, 10.93], [6.298, 7.531, 6.719], [5.439, 9.092, 18.838], [6.576, 1.674, 25.933], [5.467, 4.893, 17.834], [5.138, 1.673, 24.408], [6.098, 1.799, 20.467], [10.393, 5.169, 24.403], [6.25, 10.422, 24.121], [9.021, 5.168, 25.872], [3.724, 6.929, 23.928], [10.388, 1.673, 24.405], [7.608, 1.784, 21.906], [5.136, 8.675, 24.413], [3.722, 10.426, 23.925], [7.723, 10.422, 25.506], [8.982, 3.413, 23.92], [3.618, 6.846, 21.769], [7.726, 6.921, 25.506], [7.727, 3.418, 25.504], [3.591, 7.529, 17.323], [10.207, 6.861, 20.402], [3.765, 8.678, 25.885], [0.957, 5.096, 20.558], [7.606, 5.177, 21.493], [8.976, 6.923, 23.921], [3.421, 0.021, 21.864], [8.623, 10.429, 21.788], [1.324, 8.674, 25.933], [10.089, 5.109, 22.271], [2.473, 6.923, 25.51], [8.761, 3.454, 21.73], [6.259, 3.422, 24.112], [10.1, 1.679, 22.243], [6.515, 7.482, 17.101], [3.615, 3.494, 21.836], [1.01, 3.421, 24.113], [6.582, 5.169, 25.933], [0.956, 1.72, 20.69], [2.345, 5.256, 21.986], [5.072, 3.627, 20.374], [2.475, 3.421, 25.507], [3.113, 2.892, 17.575], [8.822, 9.05, 18.238], [1.002, 6.923, 24.12], [4.94, 8.792, 21.996], [1.0, 10.424, 24.119], [8.772, 6.868, 21.775], [2.471, 10.424, 25.509], [9.017, 8.673, 25.876], [1.546, 5.066, 18.574], [0.947, 8.636, 20.702], [3.766, 1.674, 25.882], [3.731, 3.42, 23.924], [6.382, 5.174, 19.734], [6.251, 6.924, 24.122], [1.33, 5.17, 25.933], [10.387, 8.674, 24.406], [5.142, 5.17, 24.409], [10.1, 8.716, 22.266], [7.524, 3.203, 19.743], [5.073, 8.867, 15.006], [8.973, 10.424, 23.919], [4.789, 5.198, 22.392], [4.935, 1.668, 22.243], [6.577, 8.672, 25.936], [2.45, 8.559, 22.094], [8.754, 7.613, 15.901], [1.324, 1.676, 25.934], [5.108, 6.762, 20.33], [1.702, 7.021, 17.956], [1.006, 8.867, 18.59], [3.77, 5.172, 25.878], [9.016, 1.668, 25.878], [4.173, 0.835, 20.019], [2.38, 1.724, 22.228], [8.929, 1.4, 17.941], [6.18, 8.55, 20.47], [1.367, 5.73, 13.321], [9.918, 10.443, 20.228], [8.087, 5.294, 18.456], [5.707, 4.69, 16.023], [8.57, 7.206, 11.33], [1.986, 7.99, 15.098], [5.391, 0.739, 14.115], [3.994, 10.4, 17.032], [8.493, 7.278, 17.886], [10.31, 9.018, 13.653], [8.55, 3.3, 17.959], [1.161, 9.828, 14.529], [10.3, 0.0, 18.079], [2.22, 7.004, 20.038], [1.816, 5.647, 16.18], [10.267, 3.643, 17.16], [7.412, 9.316, 10.809], [5.369, 3.097, 15.073], [4.868, 2.811, 12.514], [1.057, 1.272, 18.589], [6.759, 5.776, 14.86], [2.744, 6.493, 14.37], [7.615, 8.563, 21.954], [10.214, 6.742, 17.657], [7.502, 7.238, 19.819], [5.01, 8.586, 16.953], [10.11, 3.448, 20.214], [8.083, 6.996, 14.379], [8.956, 9.041, 11.969], [8.858, 0.443, 12.223], [1.605, 3.928, 16.935], [1.893, 10.413, 20.598], [2.151, 3.349, 20.398], [4.047, 1.339, 18.17], [7.464, 3.568, 16.566], [5.772, 1.785, 18.279], [0.862, 1.084, 13.822], [7.718, 8.539, 13.437]]}, "structure_after_r2SCAN": {"cell_angstrom": [10.5, 10.5, 31.0], "elements": "Si O O Si Si Si Si O O Si Si O Si O O O O O O Si O O Si O O O O Si O Si O Si O O O O O O Si O O O Si O Si O Si Si O Si O Si Si O O Si O O O O O O O Si O Si O O O O O O O O O Hf Hf Hf O O O Hf O Hf O Hf O Hf Hf Hf O O O Hf O O Hf Hf O O Hf Hf O O O Hf O O Hf O O Hf O O O O O Hf Hf O O Hf O O Hf O O Hf Hf O O O O O O O O O O O Hf O O O O O O Nb O O O Nb O O O O Nb O Nb Nb Nb O O O O O O O O Nb O O O Nb O Nb Nb O Nb O O Nb O O O O", "tags": "000110000011010101110110011001011111011101001111100011011110010010101010121212222212222122112112112121211122111211212122112212222111211211211122111111111111111111111111111111111111111111", "positions_angstrom": [[0.76, 0.581, 5.758], [4.452, 4.374, 7.924], [8.65, 3.185, 6.647], [3.96, 3.973, 12.018], [9.254, 4.303, 10.41], [4.683, 7.5, 6.457], [5.706, 1.906, 5.85], [0.191, 9.733, 6.464], [2.17, 0.05, 5.105], [8.631, 1.666, 6.058], [7.447, 6.594, 10.649], [6.166, 6.883, 11.614], [9.533, 9.768, 7.607], [7.873, 11.206, 20.116], [4.379, 6.017, 5.844], [3.257, 10.199, 13.699], [1.183, 1.844, 6.683], [0.943, 10.737, 16.056], [10.49, 4.996, 11.204], [8.175, 1.844, 11.836], [5.341, 3.475, 5.585], [5.508, 10.195, 9.388], [10.74, 5.288, 12.77], [3.704, 10.429, 7.36], [3.813, 7.754, 7.813], [5.4, 9.821, 12.015], [1.454, 7.474, 9.108], [9.352, 4.511, 7.25], [2.787, 3.875, 5.947], [1.597, 2.856, 13.887], [4.206, 8.718, 5.467], [6.077, 2.586, 13.637], [2.607, 9.456, 9.652], [9.382, 5.964, 13.4], [7.663, 2.496, 13.242], [6.831, 1.377, 11.025], [7.197, 1.58, 5.307], [4.432, 6.013, 15.277], [3.582, 3.402, 8.987], [7.839, 5.025, 10.746], [8.646, 0.603, 7.3], [3.627, 4.059, 10.451], [1.56, 3.396, 6.894], [2.054, 3.38, 8.439], [4.558, 6.949, 11.842], [1.988, 2.856, 15.463], [3.061, 7.913, 9.21], [4.88, 10.132, 13.542], [3.96, 7.814, 13.064], [7.62, 7.162, 7.606], [9.89, 1.242, 5.064], [4.726, 0.668, 8.39], [6.332, 10.348, 10.786], [2.853, 3.241, 12.935], [8.622, 8.436, 7.603], [1.033, 8.962, 9.708], [7.091, 6.902, 9.101], [3.982, 1.845, 9.248], [4.028, 5.53, 12.49], [9.582, 4.357, 8.846], [0.354, 4.46, 6.615], [0.48, 8.889, 11.206], [4.675, 0.869, 5.13], [4.265, 4.461, 6.299], [10.376, 9.832, 8.982], [3.661, 10.243, 5.735], [3.893, 7.215, 10.394], [8.454, 5.859, 7.021], [10.902, 3.887, 13.57], [5.608, 1.663, 7.467], [9.09, 2.792, 10.926], [6.298, 7.531, 6.719], [6.284, 9.909, 18.571], [7.435, 2.498, 25.568], [6.133, 5.619, 17.68], [5.997, 2.497, 24.042], [7.007, 2.569, 20.234], [11.252, 5.992, 24.038], [7.109, 11.246, 23.755], [9.88, 5.991, 25.506], [4.583, 7.752, 23.562], [11.247, 2.496, 24.039], [8.467, 2.58, 21.683], [5.995, 9.498, 24.047], [4.581, 11.25, 23.559], [8.582, 11.245, 25.14], [9.842, 4.237, 23.554], [4.411, 7.635, 21.41], [8.585, 7.744, 25.14], [8.586, 4.242, 25.138], [4.423, 8.186, 17.251], [11.041, 7.668, 20.058], [4.624, 9.502, 25.52], [1.841, 5.9, 20.14], [8.461, 5.967, 21.199], [9.835, 7.747, 23.555], [4.258, 0.833, 21.47], [9.505, 11.243, 21.464], [2.183, 9.497, 25.567], [10.953, 5.952, 21.92], [3.332, 7.747, 25.144], [9.647, 4.267, 21.405], [7.118, 4.245, 23.746], [10.97, 2.443, 21.874], [7.343, 8.319, 16.822], [4.434, 4.285, 21.469], [1.869, 4.244, 23.747], [7.441, 5.993, 25.567], [1.801, 2.538, 20.288], [3.189, 5.998, 21.638], [5.93, 4.353, 20.072], [3.334, 4.244, 25.141], [4.057, 3.561, 17.223], [9.618, 9.724, 17.904], [1.862, 7.746, 23.754], [5.804, 9.666, 21.662], [1.86, 11.248, 23.753], [9.633, 7.668, 21.432], [3.33, 11.248, 25.144], [9.876, 9.496, 25.51], [2.343, 5.784, 18.055], [1.839, 9.397, 20.303], [4.625, 2.497, 25.516], [4.59, 4.243, 23.558], [7.092, 5.986, 19.574], [7.11, 7.747, 23.756], [2.189, 5.994, 25.567], [11.246, 9.497, 24.04], [6.001, 5.994, 24.043], [10.98, 9.574, 21.87], [8.44, 3.927, 19.545], [5.536, 9.274, 14.77], [9.832, 11.247, 23.553], [5.663, 6.006, 21.98], [5.765, 2.434, 21.898], [7.436, 9.496, 25.57], [3.323, 9.397, 21.71], [9.474, 7.745, 15.658], [2.183, 2.5, 25.568], [5.919, 7.63, 20.012], [2.399, 7.852, 17.465], [1.83, 9.563, 18.246], [4.629, 5.995, 25.512], [9.875, 2.491, 25.512], [5.092, 1.651, 19.598], [3.216, 2.534, 21.821], [9.504, 1.999, 17.416], [7.049, 9.38, 20.174], [1.484, 6.299, 13.018], [10.735, 11.318, 19.812], [8.645, 5.99, 18.161], [5.961, 5.124, 15.913], [8.774, 7.376, 11.153], [2.307, 8.179, 15.426], [5.418, 1.135, 13.833], [5.004, 11.17, 16.686], [9.226, 7.883, 17.641], [10.656, 9.19, 13.601], [8.87, 3.936, 17.567], [1.452, 10.181, 14.315], [10.812, 0.779, 17.778], [3.036, 7.711, 19.762], [2.069, 5.357, 15.519], [10.62, 4.327, 17.159], [7.68, 9.494, 10.606], [5.791, 3.386, 15.032], [5.408, 3.352, 12.354], [1.63, 2.362, 18.083], [6.834, 6.33, 14.73], [2.86, 6.686, 14.352], [8.48, 9.389, 21.645], [10.955, 7.366, 17.456], [8.336, 8.004, 19.568], [5.756, 9.261, 16.709], [11.036, 4.265, 19.98], [8.39, 7.236, 14.311], [9.195, 9.182, 11.811], [9.102, 0.55, 12.137], [2.046, 4.035, 17.012], [2.752, 11.23, 20.135], [3.056, 4.141, 19.943], [5.163, 2.141, 17.756], [7.972, 4.398, 16.081], [6.905, 2.711, 17.935], [1.088, 1.357, 13.545], [8.057, 8.756, 13.332]]}, "run_times": ["melt and quench of 2 cells with the learned potential PET-MAD, 64 runs (186 atoms): 3,165 to 6,610 s each on 4 vCPUs (AMD EPYC, Intel Xeon).", "r²SCAN relaxation, 128 runs (186 atoms): 113 to 1,153 s each on 16 vCPUs (AMD EPYC, Intel Xeon).", "HSE06 single point, 4 runs (186 atoms): 591 to 1,228 s each on 16 vCPUs (AMD EPYC, Intel Xeon)."]}